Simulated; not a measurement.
{"formula": "Sr4Ti3TaO12", "space_group": "Im-3m", "property": "optical response and colour of a metal", "method": {"name": "r²SCAN+U (U = 1.4 eV on Ti)", "program": "dft", "known_error": "In our tests on 21 metals, its reflectance near 633 nm missed the measured one by 4 percentage points in the median, but by 19 to 28 in copper, TiN and AuAl₂, and in an earlier test by 38 in VN."}, "notes": ["The spectrum is that of independent particles, without local fields or spin–orbit coupling. The free electrons' damping isn't calculated, but taken as 0.1 eV. The transitions between bands are smeared by 0.1 eV, and their lifetimes, which would smooth peaks and dips, are left out.", "A reflectance is a flat surface's at normal incidence, and the colour is that of its mirror reflection in daylight. They and ε are means over polarisations. The film is free-standing and has that mean ε, and the sunlight is AM1.5G. The sphere is far smaller than the wavelength, and a value for a range is a mean over photon energy.", "These are the figures of the magnetic order that is given, and can change much with that order. The plasma energy and colour can be far off if the moments are false.", "The lowest plasmon is taken as the first energy at which ε₁ rises through zero with an ε₂ under 2, or under 5 if that zero is sharp. The strongest peak of energy loss can lie far higher.", "The remaining notes are on the crystal's structure and ground state.", "r²SCAN+U can choose the wrong magnetic order, or give one to a crystal that really has none."], "caution": "The crystal's structure or ground state is in some doubt; see the notes after the results.", "values": {"unscreened_plasma_energy_of_free_electrons_eV": 2.4, "lowest_plasmon_eV": 1.12, "interband_onset_eV": null, "width_of_clear_window_above_plasmon_eV": 2.71, "reflectance_percent": {"450 nm": 13, "550 nm": 11, "633 nm": 9, "650 nm": 9}, "permittivity_at_633_nm": {"ε1": 3.5, "ε2": 0.08}, "interband_ε2": {"0.5 eV": 0.36, "0.75 eV": 0.09, "1 eV": 0.06, "1.25 eV": 0.02, "1.5 eV": 0.01, "2 eV": 0.0, "3 eV": 0.01, "5 eV": 4.2}, "colour_CIELAB": {"L*": 40, "a*": -2, "b*": -6, "C*": 6}, "sunlight_absorbed_by_an_opaque_piece_percent": 79, "daylight_through_a_10_nm_film_percent": 96, "absorption_of_a_small_sphere_in_water_um2_per_um3": {"400 to 700 nm": 0.43, "700 to 1350 nm": 4.2}, "mean_interband_ε2_from_800_to_2500_nm": 0.08}, "structure": {"cell": {"a": 7.894}, "sites": [["Sr", "8c", 0.25, 0.25, 0.25], ["Ti", "6b", 0, 0.5, 0.5], ["Ta", "2a", 0, 0, 0], ["O", "12d", 0.25, 0, 0.5], ["O", "12e", 0.2496, 0, 0]], "relaxed_in": "r²SCAN+U (U = 1.4 eV on Ti)", "starting_structure": "a guess, made by putting other elements into another crystal's structure, and relaxing or resizing it with learned potentials"}, "ground_state": {"method": "r²SCAN+U", "program": "dft", "energy_above_hull_meV_per_atom": 3, "magnetic_order": "ferromagnetic"}, "notes_on_the_results": {"notes": ["With the transitions between bands, the lowest plasmon lies at 1.12 eV, where the mean ε₁ rises through zero and ε₂, with the free electrons' part, is 0.45.", "Up to 8 eV, the mean ε₂ of the transitions between bands has local peaks of 0.13 at 2.4 eV and 6.6 at 5.9 eV. It is already over 1 at 0.3 eV, the lowest energy that is looked at, so no onset is given. But it falls under 1 higher up. Counting only energies below 5 eV, it stays there longest from 0.38 eV, and that stretch ends at 3.83 eV. It stays under 1 from the plasmon up to 3.83 eV, which is a clear window of 2.71 eV.", "Between 0.5 and 5 eV, a small sphere of it in water absorbs with its most prominent peak at 0.86 eV, where its cross-section for each volume is 93 μm² per μm³ and ε is −3.3 + 0.95i. The sphere's plasmon needs ε₁ near −3.5 and a small ε₂.", "The remaining notes are on the crystal's structure and ground state.", "The ground state's Fermi level lies about 0.6 eV above a gap of about 2.5 eV, with 1 electron between them for every 20 atoms.", "The crystal comes out as a metal with its U, which suits insulators: a U favours moments, and an order of charges or orbitals that would open a gap can be missed."]}, "run_times": {"this_property": ["r²SCAN+U single point with independent-particle optics (20 atoms, 8×8×8 k-mesh, 202 bands, k·p interpolation between the k-points, spin-polarised): 69 s on 16 vCPUs (AMD EPYC)."]}}